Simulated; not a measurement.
{"formula": "Sr3HfTi2O9", "space_group": "P-3m1", "property": "dielectric response", "method": {"name": "r²SCAN perturbation theory, at 0 K", "program": "dft", "known_error": "In our tests against measurements, in r²SCAN, electronic permittivities over 5, in transition metals' compounds, were typically 16% too high (12 crystals), and static ones over 40 were from 6 to 130% too high, the largest worst (8, mostly measured at room temperature)."}, "notes": ["The indices and the reflectance, at normal incidence, hold well below the gap and above the vibrations, and the polarisability is by Clausius and Mossotti's relation. A single permittivity is a mean over directions, and the single index and the reflectance follow from the mean electronic permittivity. The principal indices are listed lowest first, and the birefringence is their spread.", "Tensors have x along a and y in the plane of a and b, and a Born tensor is that of the atom at its site's listed position, with a row for each direction of the field. An element's sites are numbered in the structure's order.", "The listed frequencies are harmonic, at Γ and transverse, with each degenerate set given once. Stability away from Γ wasn't calculated.", "The values leave out spin–orbit coupling.", "The remaining notes are on the crystal's structure and ground state.", "The gap in r²SCAN is typically 20 to 30% too narrow, by our tests."], "values": {"static_permittivity": 253, "electronic_permittivity": 5.01, "ionic_permittivity": 248, "refractive_index": 2.24, "principal_refractive_indices": [2.234, 2.239, 2.239], "birefringence": 0.006, "reflectance_below_the_gap": 0.146, "electronic_polarisability_Å3_per_formula_unit": 25.8, "static_permittivity_tensor": [[299, 0, 0], [0, 299, 0], [0, 0, 162]], "electronic_permittivity_tensor": [[5.01, 0, 0], [0, 5.01, 0], [0, 0, 4.99]], "born_charges_e": [{"site": "Sr1", "mean": 2.5, "tensor": [[2.6, 0, 0], [0, 2.6, 0], [0, 0, 2.3]]}, {"site": "Sr2", "mean": 2.54, "tensor": [[2.5, 0, 0], [0, 2.5, 0], [0, 0, 2.62]]}, {"site": "Hf", "mean": 6.41, "tensor": [[6.24, 0, 0], [0, 6.24, 0], [0, 0, 6.75]]}, {"site": "Ti", "mean": 6.68, "tensor": [[6.77, 0, 0], [0, 6.77, 0], [0, 0, 6.5]]}, {"site": "O1", "mean": -3.08, "tensor": [[-1.9, 0, 0], [0, -4.42, -1.65], [0, -1.56, -2.92]]}, {"site": "O2", "mean": -3.02, "tensor": [[-3.5, 0.9, -1.33], [0.9, -2.46, 0.77], [-1.36, 0.79, -3.09]]}], "infrared_active_frequencies_cm-1": [62, 79, 99, 111, 120, 156, 163, 220, 276, 295, 405, 446, 496, 546, 563, 816], "permittivity_that_each_adds": [163, 38.5, 10.7, 8.52, 5.31, 11.1, 7.09, 0.02, 1.19, 0.76, 0.01, 0.06, 0.06, 0.6, 1.06, 0.0], "other_optical_frequencies_cm-1": [67, 68, 88, 95, 110, 221, 343, 357, 406, 463, 588, 861], "highest_polar_longitudinal_frequency_cm-1": 823}, "structure": {"cell": {"a": 5.619, "c": 6.899}, "sites": [["Sr", "1a", 0, 0, 0], ["Sr", "2d", "1/3", "2/3", 0.3245], ["Hf", "1b", 0, 0, 0.5], ["Ti", "2d", "1/3", "2/3", 0.8375], ["O", "3e", 0.5, 0, 0], ["O", "6i", 0.171, 0.829, 0.674]], "relaxed_in": "r²SCAN", "starting_structure": "a calculated one from the Alexandria database"}, "ground_state": {"method": "r²SCAN", "program": "dft", "energy_above_hull_meV_per_atom": 18, "magnetic_order": "none"}, "notes_on_the_results": {"notes": ["Of the 248 that the ions add to the mean permittivity, 163 comes from the vibration at 62 cm⁻¹ (kinetic energy 67% O and 28% Sr) and 38.5 from that at 79 cm⁻¹ (57% Sr and 41% O). The polar vibrations' mean frequency, weighted by what each adds and taken over inverse squares, is 70 cm⁻¹.", "The lowest optical vibration's kinetic energy is 67% O and 28% Sr, and the highest one's 96% O.", "The structure's symmetry forbids piezoelectricity."]}, "run_times": {"this_property": ["r²SCAN DFPT Γ-point phonons, permittivity and Born charges with their ground state (15 atoms, 100 k-points, further k-points of its own for the field's response): 36 s on 16 vCPUs (AMD EPYC)."]}}